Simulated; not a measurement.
{"formula": "Cu2MnCr3S8", "space_group": "Pmna", "property": "band gap", "method": {"name": "HSE06, without phonons or spin–orbit coupling", "program": "dft", "known_error": "In our tests HSE06 left no gap in two magnets that are measured to have one of about 1 eV or more."}, "notes": ["The calculation keeps the crystal's symmetry, so it could miss a gap that needs orbitals or charges to order, or atoms to pair.", "The remaining notes are on the crystal's structure and ground state.", "Without a U, r²SCAN can turn an insulating sulfide or selenide with moments into a metal, as r²SCAN did GaV₄S₈ in our tests, though most such metals had no gap in HSE06 either.", "r²SCAN can give a metal moments that are too large, or that the real one lacks, and can choose the wrong order."], "structure": {"cell": {"a": 6.95, "b": 6.964, "c": 9.842}, "sites": [["Cu", "4h", 0, 0.249, 0.3734], ["Mn", "2a", 0, 0, 0], ["Cr", "2d", 0, 0.5, 0], ["Cr", "4g", 0.25, 0.7504, 0.25], ["S", "4h", 0, 0.014, 0.7601], ["S", "4h", 0, 0.484, 0.7569], ["S", "8i", 0.2347, 0.2477, 0.993]], "relaxed_in": "r²SCAN", "starting_structure": "a guess, made by putting other elements into another crystal's structure, and relaxing or resizing it with learned potentials"}, "values": {"band_gap_eV": 0.0}, "ground_state": {"method": "r²SCAN", "program": "dft", "energy_above_hull_meV_per_atom": 0, "band_gap_eV": 0.0, "magnetic_order": "ferromagnetic"}, "notes_on_the_results": {"notes": ["It isn't counted as a half-metal in HSE06: the minority spin has a gap of 1.57 eV, but the Fermi level lies at or beyond its lower edge."]}, "run_times": {"this_property": ["HSE06 single point with band energies, 2 runs (28 atoms, 32 k-points, bands at 4 k-points, spin-polarised): 9.2 to 13 min each on 32 vCPUs (AMD EPYC).", "PBEsol+U single point, 6 runs (28 atoms, 8 k-points, spin-polarised): 24 s to 1.9 min each on 4 vCPUs (AMD EPYC), summing to 7.7 min.", "PBEsol+U search for the lowest filling of the orbitals (28 atoms, 8 k-points, spin-polarised, light settings): 3.7 min on 4 vCPUs (AMD EPYC).", "Together these used 13 vCPU-hours."]}}